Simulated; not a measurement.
{"formula": "TiTaW14", "space_group": "Cmmm", "property": "relaxed structure and formation energy", "method": {"name": "r²SCAN", "program": "dft", "known_error": "On alloys and other crystals with few anions or none in our tests, it missed measured formation enthalpies by 0.05 eV per atom and volumes by 1.5% on average. Its competing phases and elements may have used any of our builds. Put on one zero, their energies agreed within 0.13 meV per atom in nine of ten, but about one magnetic run in fifty ended in another state."}, "notes": ["A learned potential took the relaxation's first steps, and DFT finished it. No distortion of lower symmetry was looked for, except any that an order of spins or orbitals brings, so the crystal may be unstable against one.", "The values with spin–orbit coupling rest on a further run, with no atom moved. All the others leave it out.", "The hull is built from a list of measured and predicted phases of these elements, in the same method. Most of those were relaxed by a learned potential and then loosely by DFT, which in a few left the potential's cell as it was.", "In our tests the cohesive energies of 22 transition metals missed by 0.4 eV per atom on average, and a compound carries its elements' errors in proportion.", "The states at the Fermi level are averaged over about 0.1 eV.", "A label such as W1 counts that element's sites, in the structure's order.", "The formation energy is relative to ω-Ti (lower in r²SCAN than its usual form), bcc Ta and bcc W.", "Our list of phases has no other structure of this formula, so none was compared."], "values": {"formation_energy_eV_per_atom": -0.054, "energy_above_hull_meV_per_atom": 10, "cohesive_energy_eV_per_atom": 7.82, "band_gap_eV": 0.0, "states_at_fermi_level_per_eV_per_atom": 0.34, "unenhanced_sommerfeld_coefficient_mJ_per_K2_per_mol_of_atoms": 0.81, "density_g_per_cm3": 18.21, "volume_Å3_per_atom": 15.98, "magnetic_order": "none", "formation_energy_with_spin_orbit_eV_per_atom": -0.049, "band_gap_with_spin_orbit_eV": 0.0, "states_at_fermi_level_with_spin_orbit_per_eV_per_atom": 0.34, "dimensions_of_bonding": 3, "is_polar": false, "nearest_neighbours_Å": {"W–W": 2.72, "Ta–W": 2.75, "Ti–W": 2.75}, "neighbours": {"Ti": "12 W (4 at 2.75, 4 at 2.77 and 4 at 3.17 Å) and 2 Ta at 3.17 Å", "Ta": "12 W (4 at 2.75, 4 at 2.78 and 4 at 3.18 Å) and 2 Ti at 3.17 Å", "W1, W2 and W4": "14 W (8 at 2.72 to 2.75 and 6 at 3.15 to 3.18 Å)", "W3": "10 W (4 at 2.75, 2 at 3.17 and 4 at 3.20 Å), 2 Ti at 2.75 Å and 2 Ta at 2.75 Å", "W5": "12 W (8 at 2.74 to 2.76 and 4 at 3.17 to 3.18 Å), 1 Ti at 3.17 Å and 1 Ta at 3.18 Å", "W6": "12 W (6 at 2.72 to 2.76 and 6 at 3.15 to 3.20 Å), 1 Ti at 2.77 Å and 1 Ta at 2.78 Å"}, "lowest_mixture_of_other_formulas": [{"formula": "TiW8", "space_group": "I4/mmm", "share_of_atoms": 0.482, "formation_energy_eV_per_atom": -0.06, "structure_is_from": "OQMD"}, {"formula": "TaW5", "space_group": "Cmmm", "share_of_atoms": 0.375, "formation_energy_eV_per_atom": -0.076, "structure_is_from": "Alexandria"}, {"formula": "TiW15", "space_group": "Pm-3m", "share_of_atoms": 0.143, "formation_energy_eV_per_atom": -0.043, "structure_is_from": "our own calculations"}], "energy_above_that_mixture_meV_per_atom": 10}, "structure": {"cell": {"a": 6.344, "b": 8.981, "c": 8.973}, "sites": [["Ti", "2a", 0, 0, 0], ["Ta", "2b", 0.5, 0, 0], ["W", "2c", 0.5, 0, 0.5], ["W", "2d", 0, 0, 0.5], ["W", "4e", 0.25, 0.25, 0], ["W", "4f", 0.25, 0.25, 0.5], ["W", "8n", 0, 0.2493, 0.2498], ["W", "8o", 0.2493, 0, 0.2538]], "relaxed_in": "r²SCAN", "before_relaxation": {"source": "a calculated one from the Alexandria database", "space_group": "Cmmm", "cell": {"a": 6.368, "b": 9.018, "c": 9.034}, "sites": [["Ti", "2a", 0, 0, 0], ["Ta", "2b", 0.5, 0, 0], ["W", "2c", 0.5, 0, 0.5], ["W", "2d", 0, 0, 0.5], ["W", "4e", 0.25, 0.25, 0], ["W", "4f", 0.25, 0.25, 0.5], ["W", "8n", 0, 0.2494, 0.2497], ["W", "8o", 0.2492, 0, 0.2531]]}}, "notes_on_the_results": {"notes": ["The relaxed crystal is itself among the listed phases, one from Alexandria.", "No lower state came from starting with parallel spins."]}, "run_times": {"relaxation_and_ground_state": ["The learned potential PET-MAD, first guess at the structure, which DFT may not use (16 atoms): 11 s on 4 vCPUs (AMD EPYC).", "r²SCAN single point, 2 runs (16 atoms): 14 s (144 k-points, light settings) and 18 s (32 k-points, spin-polarised) on 4 vCPUs (AMD EPYC).", "r²SCAN single point, 3 runs (16 atoms): from 13 s (144 k-points, spin-polarised, light settings) to 23 s (864 k-points) on 16 vCPUs (AMD EPYC), summing to 50 s.", "r²SCAN relaxation (16 atoms, 144 k-points, 5 steps): 12 s on 16 vCPUs (AMD EPYC).", "r²SCAN single point with band energies (16 atoms, 180 k-points, bands at 154 k-points): 24 s on 16 vCPUs (AMD EPYC).", "r²SCAN single point with density of states (16 atoms, 108 k-points, 864-point k-mesh for the density of states): 18 s on 16 vCPUs (AMD EPYC).", "r²SCAN+SOC single point with density of states (16 atoms, 108 k-points, 864-point k-mesh for the density of states): 61 s on 16 vCPUs (AMD EPYC).", "Together these used 47 vCPU-minutes."]}}